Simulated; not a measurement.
{"formula": "IrZn2", "space_group": "P4/mmm", "property": "Mössbauer parameters", "of": {"nucleus": "193Ir"}, "method": {"name": "r²SCAN", "program": "dft", "known_error": "These runs use's own PAW data, which differ from the ground state's."}, "notes": ["Spin–orbit coupling is left out, which can move the gradients at and beside Ir. In our tests it moved some heavy elements' by next to nothing, and Bi's in Bi₂Se₃ by over half."], "caution": "The crystal's structure or ground state is in some doubt; see the notes after the results.", "structure": {"cell": {"a": 4.222, "c": 2.814}, "sites": [["Ir", "1a", 0, 0, 0], ["Zn", "2e", 0, 0.5, 0.5]], "relaxed_in": "r²SCAN", "starting_structure": "a calculated one, made by putting other elements into a structure from the Materials Project or the Crystallography Open Database and relaxing it with the learned potential PET-OMat"}, "values": {"sites": {"Ir": {"isomer_shift_mm_per_s": -0.14, "quadrupole_splitting_mm_per_s": -5.02, "Vzz_1e21_V_per_m2": -32.5, "asymmetry": 0, "Vzz_axis": "along c (towards a neighbouring Ir)"}}}, "ground_state": {"method": "r²SCAN", "program": "dft", "energy_above_hull_meV_per_atom": 28, "magnetic_order": "none"}, "notes_on_the_results": {"notes": ["The parameters are for atoms at rest. Velocities are for the γ ray of 73 keV. The splitting has the sign of eQVzz, for the ground level's tabulated quadrupole moment Q of +751 mb (Stone, IAEA, INDC(NDS)-0833, 2021).", "By Löwdin's projections in the DFT code, Ir's d orbitals hold 8.60 electrons, and dxy + dx²−y² − (dxz + dyz)/2 − dz² is +0.22, with z along the axis of Vzz. These counts move charge from anions to cations, so they compare only between sites with like neighbours, and to about 0.03 electron. A positive imbalance makes Vzz more positive, but uneven p orbitals, which aren't counted, often outweigh it.", "The isomer shift is against Ir metal, from the density at the nucleus by a straight line that is fitted to the measured shifts of 7 sites. So few sites make the known error itself unsure, and five of them are complex ions, which we calculated in salts of our own choice.", "The remaining notes are on the crystal's structure and ground state.", "Another structure of this formula, one from OQMD in space group Cmcm, lies 22 meV per atom below the crystal."]}, "run_times": {"this_property": ["r²SCAN single point with electric field gradients (3 atoms, 19,494 k-points): 50 s on 4 vCPUs (Intel Xeon).", "r²SCAN single point with electric field gradients on a coarser k-mesh as a check (3 atoms, 7,600 k-points): 24 s on 4 vCPUs (Intel Xeon).", "r²SCAN single point (3 atoms, 4,114 k-points): 8 s on 4 vCPUs (AMD EPYC).", "Together these used 5.5 vCPU-minutes."]}}